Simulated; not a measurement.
{"formula": "PaCu2Sn", "space_group": "P6_3/mmc", "property": "magnetic ground state among collinear orders", "method": {"name": "r²SCAN", "program": "dft", "known_error": "On compounds of Ce, Yb and the actinides in our tests, it told rightly whether a magnet has a net moment or is an antiferromagnet in 29 of 41, and gave moments to 30 of 43 that have no magnetic order. Its competing phases and elements may have used any of our builds. Put on one zero, their energies agreed within 0.13 meV per atom in nine of ten, but about one magnetic run in fifty ended in another state."}, "notes": ["The moments are spins alone, and a site's is that within a sphere whose radius is about 0.4 of its atom's shortest bond.", "The values with spin–orbit coupling rest on a further run, with no atom moved and the spins started along c. All the others leave it out.", "Few compounds of Pa have been made, so a missing competing phase is likelier than usual.", "A partly filled 5f shell has several states in r²SCAN, and a calculation can end in one that is up to 0.1 eV per atom above the lowest, with another gap and another ranking of the magnetic orders. In our tests, r²SCAN's volumes for metals with moments on uranium, plutonium or americium ran from 6% too small to 15% too large.", "The fillings of the 5f orbitals in these states weren't compared, so some of the difference between them may not be a coupling of the spins.", "DFT can miss strong correlation in the 5f bands of protactinium, so the real states at the Fermi level may be quite different.", "r²SCAN can give a metal moments that are too large, or that the real one lacks, and can choose the wrong order."], "caution": "Some of these results are doubtful; see the notes after them.", "values": {"magnetic_order": "antiferromagnetic", "kind_of_order_is_decided_in_this_method": true, "net_moment_μB_per_formula_unit": 0.0, "site_moments_μB": {"Pa": [0.71, -0.71]}, "with_spin_orbit": {"sizes_of_spin_moments_μB": {"Pa": 0.43}}, "without_it_on_the_same_k_points": {"sizes_of_spin_moments_μB": {"Pa": 0.69}}, "list_of_orders": [{"order": "the ground state's order (spins opposed in none of the Pa–Pa pairs at 4.46 Å and all at 5.06 Å)", "energy_meV_per_magnetic_atom": -26}, {"order": "spins opposed in 2/3 of the Pa–Pa pairs at 4.46 Å and 2/3 at 5.06 Å", "energy_meV_per_magnetic_atom": -15.9}, {"order": "spins opposed in 2/3 of the Pa–Pa pairs at 4.46 Å and 1/3 at 5.06 Å", "energy_meV_per_magnetic_atom": -12.2}, {"order": "spins opposed in 2/3 of the Pa–Pa pairs at 4.46 Å and half at 5.06 Å", "energy_meV_per_magnetic_atom": -5.5}, {"order": "parallel spins", "energy_meV_per_magnetic_atom": 0}]}, "structure": {"cell": {"a": 4.464, "c": 8.719}, "sites": [["Pa", "2c", "1/3", "2/3", 0.25], ["Cu", "4f", "1/3", "2/3", 0.6028], ["Sn", "2a", 0, 0, 0]], "relaxed_in": "r²SCAN", "starting_structure": "a calculated one from the Alexandria database"}, "ground_state": {"method": "r²SCAN", "program": "dft", "energy_above_hull_meV_per_atom": 0}, "notes_on_the_results": {"notes": ["By their coarse meshes of k-points, the list's energies can be several meV off.", "The moments on protactinium are the spins alone, without the orbital moment, which opposes the spin and is usually as large or larger. The real moments on protactinium, and their order, may be quite different, and in many such metals they vanish.", "Spins are parallel out to 4.46 Å, and opposed in all of the Pa–Pa pairs at 5.06 Å and in all at 6.75 Å. The spins form alternating (001) layers, 4.4 Å apart.", "This is the lowest state found from seven collinear starts. The list's distances and energies, per Pa, are from rougher runs with fewer k-points, on the structure relaxed from parallel spins. With the full k-points, and relaxed only where that promised a gain, this state lies 27 meV per Pa below parallel spins. Relaxing this order promised next to no gain, so its structure is the one to which the parallel start relaxed. The list leaves out further states, from −2.6 up.", "Spin–orbit coupling takes the ground state's density of states at the Fermi level from 0.44 to 0.57 per eV per atom."]}}